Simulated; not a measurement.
{"series": "surface segregation, as the face changes (dopant: Y; its sublattice: cation sites; crystal: InN; cover: none)", "what_changes": "the face", "about": "These values are gathered from the members' own records, and the series may have further members that aren't given here. A pair of members is compared in the methods that have both. The methods disagree on it if two put it in opposite orders, each by more than any stated margin, and it's otherwise too close to tell if one is within that margin. Signs are counted likewise. A percentage is null where the mean size is within the margin. Agreement between methods doesn't show that they're right.", "quantities": [{"quantity": "the segregation energy from a deep layer to the lowest site in the outermost layer of the atoms that it replaces, with any cover left in place, in eV", "methods_and_checks": ["Plane-wave PAW DFT on slabs in the DFT code, with no zero-point terms. The structures were relaxed with r²SCAN+rVV10, and any other method is a single point on those. This sort of step missed our check against measurements. Against 6 measured segregation enthalpies on Si(001) and Ge(001), r²SCAN+rVV10 was off by 0.29 eV on average (53% of their mean size), and too low in 4. On the same structures the error was 0.30 eV (53%) in HSE06-D3(BJ), 0.26 eV (47%) in rev-vdW-DF2, 0.28 eV (51%) in RPBE. Of 9 differences over 0.3 eV between those cases, r²SCAN+rVV10 had the right sign in 8, and was off by 0.39 eV (72%) on average. The references are all one laboratory's, from growth that may not have reached equilibrium, and no compound was checked. RPBE has no dispersion term, so can put a state that dispersion binds, as it does a large adsorbed molecule, far too high. The methods' agreement is therefore also counted without it. "], "members": [{"member": "(0001)-2×2 with metal adatoms", "note": "Its own record lists a doubt.", "r²SCAN+rVV10": 3.2, "HSE06-D3(BJ)": 3.34, "rev-vdW-DF2": 3.26, "RPBE": 3.37}, {"member": "(10-10)", "r²SCAN+rVV10": -0.36, "HSE06-D3(BJ)": -0.24, "rev-vdW-DF2": -0.27, "RPBE": -0.25}], "agreement": {"margin": 0.03, "all methods but RPBE": {"on_each_member's_sign": {"agree": 2, "disagree": 0}, "on_each_pair's_order": {"agree": 1, "disagree": 0}}, "all methods": {"on_each_member's_sign": {"agree": 2, "disagree": 0}, "on_each_pair's_order": {"agree": 1, "disagree": 0}}, "HSE06-D3(BJ) against r²SCAN+rVV10": {"on_each_member's_sign": {"agree": 2, "disagree": 0}, "on_each_pair's_order": {"agree": 1, "disagree": 0}, "mean_difference": 0.13, "mean_absolute_difference_as_percent_of_the_mean_size": 7.3, "mean_absolute_difference_in_changes_between_members_as_percent_of_their_mean_size": 0.6}, "rev-vdW-DF2 against r²SCAN+rVV10": {"on_each_member's_sign": {"agree": 2, "disagree": 0}, "on_each_pair's_order": {"agree": 1, "disagree": 0}, "mean_difference": 0.075, "mean_absolute_difference_as_percent_of_the_mean_size": 4.2, "mean_absolute_difference_in_changes_between_members_as_percent_of_their_mean_size": 0.8}, "RPBE against r²SCAN+rVV10": {"on_each_member's_sign": {"agree": 2, "disagree": 0}, "on_each_pair's_order": {"agree": 1, "disagree": 0}, "mean_difference": 0.14, "mean_absolute_difference_as_percent_of_the_mean_size": 7.9, "mean_absolute_difference_in_changes_between_members_as_percent_of_their_mean_size": 1.7}}}, {"quantity": "the segregation energy from a deep layer to the lowest site in the second outermost layer of the atoms that it replaces, with any cover left in place, in eV", "methods_and_checks": ["Plane-wave PAW DFT on slabs in the DFT code, with no zero-point terms. The structures were relaxed with r²SCAN+rVV10, and any other method is a single point on those. This sort of step missed our check against measurements. Against 6 measured segregation enthalpies on Si(001) and Ge(001), r²SCAN+rVV10 was off by 0.29 eV on average (53% of their mean size), and too low in 4. On the same structures the error was 0.30 eV (53%) in HSE06-D3(BJ), 0.26 eV (47%) in rev-vdW-DF2, 0.28 eV (51%) in RPBE. Of 9 differences over 0.3 eV between those cases, r²SCAN+rVV10 had the right sign in 8, and was off by 0.39 eV (72%) on average. The references are all one laboratory's, from growth that may not have reached equilibrium, and no compound was checked. RPBE has no dispersion term, so can put a state that dispersion binds, as it does a large adsorbed molecule, far too high. The methods' agreement is therefore also counted without it. "], "members": [{"member": "(0001)-2×2 with metal adatoms", "note": "Its own record lists a doubt.", "r²SCAN+rVV10": -0.24, "HSE06-D3(BJ)": -0.17, "rev-vdW-DF2": -0.11, "RPBE": -0.12}, {"member": "(10-10)", "r²SCAN+rVV10": -0.1, "HSE06-D3(BJ)": -0.06, "rev-vdW-DF2": -0.08, "RPBE": -0.04}], "agreement": {"margin": 0.03, "all methods but RPBE": {"on_each_member's_sign": {"agree": 2, "disagree": 0}, "on_each_pair's_order": {"agree": 0, "disagree": 0, "too_close_to_tell": 1}}, "all methods": {"on_each_member's_sign": {"agree": 2, "disagree": 0}, "on_each_pair's_order": {"agree": 0, "disagree": 0, "too_close_to_tell": 1}}, "HSE06-D3(BJ) against r²SCAN+rVV10": {"on_each_member's_sign": {"agree": 2, "disagree": 0}, "on_each_pair's_order": {"agree": 1, "disagree": 0}, "mean_difference": 0.055, "mean_absolute_difference_as_percent_of_the_mean_size": 32.4, "mean_absolute_difference_in_changes_between_members_as_percent_of_their_mean_size": 21.4}, "rev-vdW-DF2 against r²SCAN+rVV10": {"on_each_member's_sign": {"agree": 2, "disagree": 0}, "on_each_pair's_order": {"agree": 0, "disagree": 0, "too_close_to_tell": 1}, "mean_difference": 0.075, "mean_absolute_difference_as_percent_of_the_mean_size": 44.1, "mean_absolute_difference_in_changes_between_members_as_percent_of_their_mean_size": 78.6}, "RPBE against r²SCAN+rVV10": {"on_each_member's_sign": {"agree": 2, "disagree": 0}, "on_each_pair's_order": {"agree": 1, "disagree": 0}, "mean_difference": 0.09, "mean_absolute_difference_as_percent_of_the_mean_size": 52.9, "mean_absolute_difference_in_changes_between_members_as_percent_of_their_mean_size": 42.9}}}]}